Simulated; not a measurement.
{"formula": "V6PdSn", "space_group": "Pm-3", "property": "altermagnetism and spin splitting", "method": {"name": "r²SCAN", "program": "dft", "known_error": "Its classing of a given order agreed with a second analysis for all 137 antiferromagnets in our tests, so it is as sure as the calculated order and structure."}, "notes": ["The values leave out spin–orbit coupling.", "The remaining notes are on the crystal's structure and ground state.", "r²SCAN can give a metal moments that are too large, or that the real one lacks, and can choose the wrong order."], "caution": "The crystal's structure or ground state is in some doubt; see the notes after the results.", "structure": {"cell": {"a": 4.907}, "sites": [["V", "6f", 0.2428, 0, 0.5], ["Pd", "1a", 0, 0, 0], ["Sn", "1b", 0.5, 0.5, 0.5]], "relaxed_in": "r²SCAN", "starting_structure": "a calculated one from the Open Quantum Materials Database"}, "values": {"is_altermagnet": false, "largest_spin_moment_within_a_sphere_μB": 1.11}, "ground_state": {"method": "r²SCAN", "program": "dft", "energy_above_hull_meV_per_atom": 57, "magnetic_order": "antiferromagnetic"}, "notes_on_the_results": {"notes": ["In the calculated order, spins are opposed in all of the V–V pairs at 2.38 Å and in all at 2.52 Å. The real crystal's pattern can be another.", "It isn't an altermagnet, since an inversion takes one spin's atoms to the other's, which makes the two spins' bands the same at every k-point. None of the orders that were searched is one.", "The remaining notes are on the crystal's structure and ground state.", "In its magnetic order, a distortion strains the crystal by up to 1.3% and shifts atoms by up to 0.03 Å, which is averaged out in the structure that is given."]}}